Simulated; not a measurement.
{"formula": "La6Sn2CO", "space_group": "Fm-3m", "property": "orbital make-up of the electronic states", "method": {"name": "r²SCAN, with Löwdin's projections of the states", "program": "our DFT code", "known_error": "In our tests on 61 crystals, our DFT code and VASP agreed within 0.05 eV on a centre and 1 point on a share nine times in ten, but another choice of orbitals often changes a share by 10 to 60% of itself, and typically moves a centre by 0.1 eV, or by 0.3 for an early metal's d and 0.7 for a metal's p."}, "notes": ["Our DFT code projects the states on free atoms' orbitals, made orthogonal by Löwdin's method, and our own script averages over energy, so counts and shares are approximate.", "A shell's centre is the mean energy of the middle 80% of its filled states, over all its element's atoms, and its marks are the means around their 10% and 90% points. Its count includes its share of the bonds, so a formally empty shell has one too.", "What a shell has below the lowest energy that is counted, as in the 2s bands of N, O and F, is left out, so its count can be short.", "Energies are from the Fermi level, and states are counted down to −12 eV, or −17 for Sn 5s. A shell may have gaps between its marks, so its centre is a mean and needn't be a level. Weight in a distant band can pull a mark far out, and the centre too.", "Densities of states are of both spins, and are converged to about 5%, except beside narrow peaks and in dips. Those at the Fermi level are averaged over about 0.1 eV, so beside a steep edge they take in its tail.", "The rest of the states lies in shells that aren't named, such as most elements' outer s, or in no orbital, as between the atoms. Most metals' empty p shells aren't projected on, so their neighbours' counts and shares take in part of that weight.", "The d shell of La is wide enough to take in part of the neighbours' states, so its weight in the filled states and at the Fermi level can be too high.", "The f shell of La is empty in the free atom, so its count is mixed in from other states, and its weight in the filled states and at the Fermi level depends much on the projection.", "These states are calculated without spin–orbit coupling, which would split Sn 5p."], "values": {"filled_shells": {"La 5d": {"electrons_per_atom": 2.0, "centre_eV": -2.03, "lower_mark_eV": -6.4, "upper_mark_eV": -0.3}, "La 4f": {"electrons_per_atom": 0.2, "centre_eV": -1.93, "lower_mark_eV": -5.6, "upper_mark_eV": -0.2}, "Sn 5s": {"electrons_per_atom": 1.4, "centre_eV": -7.24, "lower_mark_eV": -7.5, "upper_mark_eV": -7.0}, "Sn 5p": {"electrons_per_atom": 3.0, "centre_eV": -1.99, "lower_mark_eV": -2.8, "upper_mark_eV": -1.4}, "C 2p": {"electrons_per_atom": 3.0, "centre_eV": -2.05, "lower_mark_eV": -2.7, "upper_mark_eV": -1.8}, "O 2p": {"electrons_per_atom": 4.7, "centre_eV": -5.22, "lower_mark_eV": -5.4, "upper_mark_eV": -4.0}}, "states_at_the_fermi_level_per_eV_per_atom": 0.56, "mean_states_per_eV_per_atom_in_ranges_from_the_fermi_level": {"−1.5 to 0 eV": 0.35, "−0.3 to 0 eV": 0.53, "0 to 0.3 eV": 0.82, "0 to 1.5 eV": 1.13}, "shares_at_the_fermi_level_percent": {"La 5d": 73, "La 4f": 12, "Sn 5p": 9, "C 2p": 1, "O 2p": 1, "the rest": 4}, "states_at_the_fermi_level_per_eV_per_atom_of_its_element": {"La 5d": 0.69, "La 4f": 0.11, "Sn 5s": 0.013, "Sn 5p": 0.24, "C 2p": 0.06, "O 2p": 0.036}}, "structure": {"cell": {"a": 10.278}, "sites": [["La", "24e", 0.2484, 0, 0], ["Sn", "8c", 0.25, 0.25, 0.25], ["C", "4a", 0, 0, 0], ["O", "4b", 0.5, 0.5, 0.5]], "relaxed_in": "r²SCAN", "starting_structure": "a calculated one from the Alexandria database"}, "ground_state": {"method": "r²SCAN", "program": "our DFT code", "energy_above_hull_meV_per_atom": 0, "magnetic_order": "none"}, "notes_on_the_results": {"notes": ["Within 1.5 eV of the Fermi level the density of states, per eV and atom and averaged over about 0.1 eV, is highest (1.71) at +0.85 eV. Within 1.5 eV of the Fermi level it is lowest (0.088) at −1.10 eV."]}, "run_times": {"this_property": ["Our DFT code, r²SCAN single point with density of states (10 atoms, 6×6×6 k-mesh, 11×11×11 k-mesh for the density of states): 31 s on 4 vCPUs (AMD EPYC)."]}}